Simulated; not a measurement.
{"formula": "BiNiO(AsO4)", "space_group": "P-1", "property": "dielectric response", "method": {"name": "r²SCAN+U (U = 2.4 eV on Ni) finite displacements for the vibrations and the Born charges, by forces and Berry phases, and HSE06 perturbation theory for the electronic permittivity, at 0 K, in its magnetic order", "program": "dft", "known_error": "In our tests of this method on magnetic insulators in which HSE06 gave a value, most of them with a U, the electronic permittivity was typically 5% from the measured one (12 crystals, whose mean errors reached 10%), and the static one typically 7% (15, many measured at room temperature, whose mean errors reached 21%)."}, "notes": ["The indices and the reflectance, at normal incidence, hold well below the gap and above the vibrations, and the polarisability is by Clausius and Mossotti's relation. A single permittivity is a mean over directions, and the single index and the reflectance follow from the mean electronic permittivity. The principal indices are listed lowest first, and the birefringence is their spread.", "Tensors have x along a and y in the plane of a and b, and a Born tensor is that of the atom at its site's listed position, with a row for each direction of the field. An element's sites are numbered in the structure's order.", "The listed frequencies are harmonic, at Γ and transverse, with each degenerate set given once. Stability away from Γ wasn't calculated.", "The values leave out spin–orbit coupling.", "The remaining notes are on the crystal's structure and ground state.", "In our tests on oxides of divalent Mn or Ni, the gap in r²SCAN with a U was mostly too narrow, by up to 1.8 eV.", "With spin–orbit coupling a gap in r²SCAN+U is usually too narrow, so it needn't be nearer the real one than the gap without.", "r²SCAN+U can choose the wrong magnetic order, or give one to a crystal that really has none."], "caution": "Some of these results are doubtful; see the notes after them.", "values": {"static_permittivity": 12.7, "electronic_permittivity": 4.12, "ionic_permittivity": 8.61, "refractive_index": 2.03, "principal_refractive_indices": [1.99, 2.015, 2.085], "birefringence": 0.095, "reflectance_below_the_gap": 0.116, "electronic_polarisability_Å3_per_formula_unit": 12.7, "static_permittivity_tensor": [[12.6, 4.3, -0.7], [4.3, 12.7, 0.4], [-0.7, 0.4, 12.9]], "electronic_permittivity_tensor": [[4.09, 0.18, -0.04], [0.18, 4.21, -0.02], [-0.04, -0.02, 4.06]], "born_charges_e": [{"site": "Bi", "mean": 4.16, "tensor": [[4.18, 0.76, -0.29], [1.05, 4.02, -0.18], [-0.45, 0.12, 4.28]]}, {"site": "Ni", "mean": 2.21, "tensor": [[2.52, -0.14, -0.17], [-0.32, 2.02, 0.17], [0.03, 0.19, 2.11]]}, {"site": "As", "mean": 3.81, "tensor": [[3.22, 0.64, 0.22], [0.2, 4.0, 0.14], [0.22, -0.51, 4.22]]}, {"site": "O1", "mean": -2.08, "tensor": [[-1.76, -0.26, -0.32], [-0.13, -1.28, 0.4], [-0.48, 0.68, -3.19]]}, {"site": "O2", "mean": -2.07, "tensor": [[-1.7, -0.49, 0.83], [-0.46, -2.32, 0.72], [0.99, 0.72, -2.19]]}, {"site": "O3", "mean": -2.22, "tensor": [[-2.36, -0.37, -0.17], [-0.17, -2.77, -0.29], [-0.24, -0.53, -1.53]]}, {"site": "O4", "mean": -1.74, "tensor": [[-2.04, 0.13, 0.26], [0.11, -1.31, -0.18], [0.32, -0.02, -1.88]]}, {"site": "O5", "mean": -2.07, "tensor": [[-2.05, -0.26, -0.36], [-0.28, -2.35, -0.78], [-0.39, -0.65, -1.8]]}], "infrared_active_frequencies_cm-1": [101, 119, 136, 191, 216, 226, 240, 256, 273, 310, 340, 387, 408, 419, 435, 468, 523, 766, 788, 822, 841], "permittivity_that_each_adds": [1.67, 1.75, 0.79, 0.11, 0.23, 0.59, 0.15, 0.11, 0.15, 0.39, 0.38, 0.2, 0.59, 0.1, 0.42, 0.07, 0.42, 0.12, 0.23, 0.08, 0.08], "other_optical_frequencies_cm-1": [66, 85, 114, 136, 145, 162, 193, 202, 226, 230, 257, 295, 337, 341, 384, 435, 450, 461, 489, 589, 749, 770, 826, 835], "highest_polar_longitudinal_frequency_cm-1": 886}, "structure": {"cell": {"a": 5.248, "b": 6.73, "c": 6.843, "alpha": 111.32, "beta": 107.17, "gamma": 95.77}, "sites": [["Bi", "2i", 0.0949, 0.2656, 0.0346], ["Ni", "2i", 0.3323, 0.8647, 0.7379], ["As", "2i", 0.3419, 0.3126, 0.6108], ["O", "2i", 0.0825, 0.2754, 0.3745], ["O", "2i", 0.2326, 0.1516, 0.7256], ["O", "2i", 0.2691, -0.0013, 0.0474], ["O", "2i", 0.3676, 0.7385, 0.4299], ["O", "2i", 0.416, 0.5817, 0.7966]], "relaxed_in": "r²SCAN+U (U = 2.4 eV on Ni)", "starting_structure": "a measured one from the Crystallography Open Database"}, "ground_state": {"method": "r²SCAN+U", "program": "dft", "energy_above_hull_meV_per_atom": 0, "magnetic_order": "antiferromagnetic"}, "notes_on_the_results": {"notes": ["Perturbation theory here doesn't take r²SCAN with spin, so the electronic permittivity is HSE06's, on the same structure. The field's k-mesh was a little too coarse. So HSE06's response is corrected by half of the change that PBEsol+U shows from that mesh to a converged one, since HSE06's electronic permittivity changed by about that share in our tests. Uncorrected, the mean electronic permittivity is 4.08.", "Of the 8.61 that the ions add to the mean permittivity, 1.75 comes from the vibration at 119 cm⁻¹ (kinetic energy 42% Bi, 23% O, 21% Ni and 15% As), 1.67 from that at 101 cm⁻¹ (46% Bi, 26% O, 17% As and 11% Ni) and 0.79 from that at 136 cm⁻¹ (40% Bi, 25% As and 25% O). The polar vibrations' mean frequency, weighted by what each adds and taken over inverse squares, is 152 cm⁻¹.", "The lowest optical vibration's kinetic energy is 90% Bi, and the highest one's 86% O and 14% As.", "The structure's symmetry forbids piezoelectricity.", "For comparison, the crystal was relaxed again and calculated wholly in PBEsol, with a U of 6.2 eV on Ni. Its volume there is 0.3% smaller. That gives a mean electronic permittivity of 4.73 and a static one of 13.5, with the lowest vibration at 65 cm⁻¹. That relaxation, and any run in PBEsol with phonons or Berry phases, count in this record's times, but not in its values.", "The remaining notes are on the crystal's structure and ground state.", "The ground state's band edges weren't searched for again with spin–orbit coupling, so its gap with that may be too wide."]}, "run_times": {"this_property": ["r²SCAN+U finite-difference Γ-point phonons with their ground state (32 atoms, 36 k-points, spin-polarised): 96 min on 16 vCPUs (AMD EPYC).", "r²SCAN+U single point with Berry-phase polarisation, 49 runs (32 atoms, 36 k-points, spin-polarised): 2.3 to 4.1 min each on 16 vCPUs (AMD EPYC), summing to 2.6 h.", "HSE06 single point (32 atoms, 8 k-points, spin-polarised): 48 s on 16 vCPUs (AMD EPYC).", "HSE06 DFPT permittivity and Born charges with their ground state (32 atoms, 8 k-points, spin-polarised): 37 min on 32 vCPUs (AMD EPYC).", "PBEsol+U single point, 3 runs (32 atoms, spin-polarised): from 13 s (36 k-points) to 38 s (120 k-points) on 16 vCPUs (AMD EPYC), summing to 86 s.", "PBEsol+U single point with band energies, 6 runs (32 atoms, 120 k-points, spin-polarised): from 34 s (bands at 30 k-points) to 83 s (bands at 117 k-points) on 16 vCPUs (AMD EPYC), summing to 5.6 min.", "PBEsol+U DFPT permittivity and Born charges with their ground state (32 atoms, 8 k-points, spin-polarised): 3.5 min on 16 vCPUs (AMD EPYC).", "PBEsol+U DFPT permittivity and Born charges with their ground state (32 atoms, 36 k-points, 144-point k-mesh for the field's response in a reduced basis, spin-polarised): 11 min on 32 vCPUs (AMD EPYC).", "PBEsol+U relaxation (32 atoms, 36 k-points, spin-polarised, 6 steps): 25 s on 16 vCPUs (AMD EPYC).", "PBEsol+U DFPT Γ-point phonons, permittivity and Born charges with their ground state (32 atoms, 36 k-points, 144-point k-mesh for the field's response in a reduced basis, spin-polarised): 65 min on 32 vCPUs (AMD EPYC).", "Together these used 131 vCPU-hours."]}}